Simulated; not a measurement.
{"formula": "BaGeSiS4", "space_group": "P2_1/m", "property": "point defect", "of": {"defect": "Si on Ge's site"}, "method": {"name": "r²SCAN+rVV10 supercell at one k-point, searched from several starting structures in PBEsol, corrected for its size, and set against HSE06's band edges", "program": "VASP 6.6.1, with our DFT code for the band edges and the permittivity, and pydefect 0.10.1 for the correction", "known_error": "This sort of defect wasn't checked systematically, but donors' levels deeper than 0.1 eV were 0.4 eV from measured ones on average, and anion vacancies' 0.6 eV; formation energies were 0.5 eV off for Schottky and Frenkel pairs, nearly all in halides, and a like calculation of neutral oxygen vacancies was 0.8 eV off."}, "notes": ["Charges from +2 to −2 were calculated, in a supercell of 56 atoms whose images lie 11.0 Å apart. There, at one k-point, VASP relaxed 17 defect structures with PBEsol, and then, with r²SCAN+rVV10, the best at each charge that the defect held. A relaxation stops, often at its first step in the second functional, once it is predicted to gain under 4 meV more in the first or 8 meV in the second, and that gain is counted. One that runs out of steps may have up to 50 meV left. The size correction (after Kumagai and Oba) uses a static permittivity of 7.6 to 13.4 by axis.", "An electron that might trap itself beside it wasn't sought. Only the nearest neighbours are listed, so longer bonds may be left out. HSE06 often makes so wide a gap too narrow, by a few tenths of an eV or, in the widest, by over 2 eV, so levels may lie further from one edge or both than is given, and one just inside the true gap may be missed. The edges' error also passes into the formation energies of charged states, and of those with a shallow or localised carrier.", "The remaining notes are on the crystal's structure and ground state.", "The gap in r²SCAN+rVV10 is typically 20 to 30% too narrow, by our tests."], "caution": "Some of these results are doubtful; see the notes after them.", "values": {"host_band_gap_eV": 3.4, "stable_charges": [2, 0], "further_charges_may_be_stable": true, "transition_levels": [{"charges": "+2/0", "above_valence_band_eV": 1.05, "below_conduction_band_eV": 2.35}], "formation_energy_with_fermi_level_at_valence_band_top_eV": {"+2": -0.69, "0": 1.41}, "formation_energy_with_fermi_level_in_mid_gap_eV": 1.41, "growth_for_these_energies": {"favours_the_defect": "most", "chemical_potentials_from_elements_at_0_K_eV": {"Si": -1.15, "Ge": 0.0}, "in_equilibrium_with": ["the phases into which the crystal would decompose, in its place", "elemental Ge", "solid BaSi₂S₅ (structure by analogy)", "solid Ba₂SiS₄ (structure by analogy)"]}}, "structure": {"cell": {"a": 7.4, "b": 6.544, "c": 7.726, "beta": 108.05}, "sites": [["Ba", "2e", 0.0119, 0.25, 0.2468], ["Ge", "2e", 0.4877, 0.25, 0.2361], ["Si", "2e", 0.3089, 0.25, 0.7722], ["S", "2e", 0.0718, 0.25, 0.8645], ["S", "2e", 0.585, 0.25, 0.9694], ["S", "4f", 0.2857, 0.5049, 0.5933]], "relaxed_in": "r²SCAN+rVV10", "starting_structure": "a calculated one from the Alexandria database"}, "ground_state": {"method": "r²SCAN+rVV10", "program": "our DFT code", "energy_above_hull_meV_per_atom": 30, "magnetic_order": "none"}, "notes_on_the_results": {"notes": ["Aligned by the mean electrostatic potential, HSE06's valence-band top lies 0.39 eV below r²SCAN+rVV10's, and its conduction-band bottom 0.25 eV above r²SCAN+rVV10's, whose gap is 2.76 eV with the supercell's settings. Unless it is said below, a deep level stays put while those edges move, so its depth changes by that edge's shift.", "The level (+2/0) takes more than one electron at once (negative U), and there the charge +1 lies 0.22 eV higher.", "At a charge of 0, it has 3 S at 2.28 Å, where Ge had 3 S at 2.39 Å. At a charge of +2, it has 4 S at 2.13 to 2.16 Å, where Ge had 3 S at 2.39 Å, and lies 0.8 Å off the site, and one S atom has moved 1.5 Å towards the defect's site. At a charge of −2, it has 2 S at 2.29 Å, where Ge had 3 S at 2.39 Å, and one S atom has moved 1.0 Å away from the defect's site.", "These energies put the crystal 30 meV per atom above its competing phases, so the chemical potentials are those at which those phases coexist.", "The following capture's numbers are only for information, and aren't settled, since one of its two states is never stable. At a charge of +1 the defect can capture an electron from the conduction-band bottom, which frees 2.57 eV. The atoms then move, by 4.1 amu^½ Å in mass-weighted distance, and give 0.81 eV to phonons, so the emission peaks at 1.77 eV. Of that relaxation, 0.18 eV is the correction for the cell's size, mostly for the ions' polarisation beyond it. The motion and its forces are only those within the cell. By the forces that set off that motion, the phonons' mean energy is 42 meV, and so the Huang–Rhys factor is 19. That makes the band 0.43 eV wide at half its height in the cold, and 0.53 eV at 300 K. The two states' parabolas cross 0.97 eV up, which is the classical barrier to capture without light. Any error in HSE06's gap passes into these energies. This capture is at the level (+1/0), 0.83 eV above the valence-band top and 2.57 eV below the conduction-band bottom. That isn't among the levels above, since the state at a charge of +1 misses being stable by 0.22 eV where it comes nearest. In that state the hole traps itself. 42% of its orbital is on one Si, with 38% in all on three S nearby. The Si's 3 bonds to S, of 2.28 Å, shorten by 0.12 Å. The Si moves 0.31 Å relative to those neighbours.", "At a charge of −2, but for the move of the conduction-band bottom to HSE06's, electrons are bound hardly more deeply than in the perfect crystal, if at all, and may lie on the host. So that charge isn't counted. Whether a charge more negative than 0 is stable isn't known, since that turns on an energy that this method can't give.", "These numbers aren't settled, and are only for information. With the Fermi level at the valence-band top, the formation energy came out at 4.79 eV at a charge of −1 and 8.06 eV at −2. Counted from the valence-band top, the runs put the level (0/−2) at 3.33 eV.", "With the Fermi level at the valence-band top, the formation energy is 0.58 eV at a charge of +1. By these runs that charge is never stable.", "With the Fermi level less than 0.35 eV above the valence-band top its energy is below zero, so it would form until it had pushed the Fermi level back."]}, "run_times": {"this_property": ["Our DFT code, r²SCAN single point (14 atoms, 24 k-points): 8 s on 4 vCPUs (Intel Xeon).", "Our DFT code, r²SCAN single point (14 atoms, 120 k-points): 7 s on 16 vCPUs (Intel Xeon).", "Our DFT code, r²SCAN single point with band energies, 2 runs (14 atoms, 24 k-points): 7 s (bands at 40 k-points) and 20 s (bands at 85 k-points) on 16 vCPUs (Intel Xeon).", "Our DFT code, r²SCAN single point with band energies, 3 runs (14 atoms): from 15 s (24 k-points, bands at 20 k-points) to 22 s (24 k-points, bands at 36 k-points) on 4 vCPUs (Intel Xeon), summing to 54 s.", "Our DFT code, HSE06 single point with band energies (14 atoms, 24 k-points, bands at 4 k-points): 6.1 min on 16 vCPUs (Intel Xeon).", "Our DFT code, r²SCAN DFPT Γ-point phonons, permittivity and Born charges with their ground state (14 atoms, 40 k-points, 144-point k-mesh for the field's response in a reduced basis): 6.1 min on 16 vCPUs (Intel Xeon).", "pydefect, finite-size charge corrections, 23 runs: 2 to 4 s each on 4 vCPUs (Intel Xeon), summing to 56 s.", "Its runs, timed or not, include those on the perfect crystal, and any on an element, but not those behind its hull of competing phases."]}}